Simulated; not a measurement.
{"formula": "MgCd2O3", "space_group": "P-3m1", "property": "relaxed structure and formation energy", "method": {"name": "r²SCAN", "program": "dft", "known_error": "On oxides and halides in our tests, it missed measured formation enthalpies by 0.07 eV per atom and volumes by 1% on average. Its competing phases and elements may have used any of our builds. Put on one zero, their energies agreed within 0.13 meV per atom in nine of ten, but about one magnetic run in fifty ended in another state."}, "notes": ["A learned potential took the relaxation's first steps, and DFT finished it. No distortion of lower symmetry was looked for, except any that an order of spins or orbitals brings, so the crystal may be unstable against one.", "The hull is built from a list of measured and predicted phases of these elements, in the same method. Most of those were relaxed by a learned potential and then loosely by DFT, which in a few left the potential's cell as it was.", "A label such as O1 counts that element's sites, in the structure's order.", "The formation energy is relative to hcp Mg, hcp Cd and O₂ molecules.", "The gap of an oxide of Zn, Cd, In or tetravalent Sn in r²SCAN is often half the real one."], "values": {"formation_energy_eV_per_atom": -1.776, "energy_above_hull_meV_per_atom": 52, "cohesive_energy_eV_per_atom": 3.84, "band_gap_eV": 1.25, "gap_is_direct": false, "least_direct_gap_eV": 1.27, "density_g_per_cm3": 6.97, "volume_Å3_per_atom": 11.8, "magnetic_order": "none", "dimensions_of_bonding": 3, "is_polar": false, "nearest_neighbours_Å": {"Mg–O": 2.17, "Cd–O": 2.32}, "neighbours": {"Mg": "6 O at 2.17 Å [MgO₆ octahedron, angles 85 to 95°]", "Cd": "6 O (3 at 2.32 and 3 at 2.35 Å) [CdO₆ octahedron, angles 86 to 94°]", "O1": "6 Cd at 2.32 Å", "O2": "3 Mg at 2.17 Å and 3 Cd at 2.35 Å"}, "shortest_distances_of_other_pairs_Å": {"Mg–Cd": 3.18, "Mg–Mg": 3.2, "Cd–Cd": 3.2}, "lowest_mixture_of_other_formulas": [{"formula": "CdO", "space_group": "Fm-3m", "share_of_atoms": 0.667, "formation_energy_eV_per_atom": -1.257, "structure_is_from": "the Materials Project"}, {"formula": "MgO", "space_group": "Fm-3m", "share_of_atoms": 0.333, "formation_energy_eV_per_atom": -2.973, "structure_is_from": "the Materials Project"}], "energy_above_that_mixture_meV_per_atom": 52}, "structure": {"cell": {"a": 3.197, "c": 8.001}, "sites": [["Mg", "1a", 0, 0, 0], ["Cd", "2d", "1/3", "2/3", 0.3234], ["O", "1b", 0, 0, 0.5], ["O", "2d", "1/3", "2/3", 0.858]], "relaxed_in": "r²SCAN", "before_relaxation": {"source": "a calculated one from the Open Quantum Materials Database", "space_group": "P-3m1", "cell": {"a": 3.198, "c": 7.988}, "sites": [["Mg", "1a", 0, 0, 0], ["Cd", "2d", "1/3", "2/3", 0.3215], ["O", "1b", 0, 0, 0.5], ["O", "2d", "1/3", "2/3", 0.8621]]}}, "notes_on_the_results": {"notes": ["Through its 6 O, Mg shares edges with 6 Mg and 6 Cd, and corners with 6 Cd. Through its 6 O, Cd shares edges with 3 Mg and 9 Cd, and corners with 3 Mg and 3 Cd (Cd–O–Cd 180°).", "Another structure of this formula, one from Alexandria in space group Cmc2_1, lies 33 meV per atom above the crystal.", "No moments survive from a start with parallel spins.", "The band gap is indirect, from L to Γ. The least direct gap lies at Γ."]}, "run_times": {"relaxation_and_ground_state": ["The learned potential PET-MAD, first guess at the structure, which DFT may not use (6 atoms): 14 s on 4 vCPUs (AMD EPYC).", "r²SCAN single point, 2 runs (6 atoms): 6 s (144 k-points, spin-polarised) and 6 s (576 k-points) on 4 vCPUs (AMD EPYC).", "r²SCAN relaxation (6 atoms, 144 k-points, 5 steps): 6 s on 4 vCPUs (AMD EPYC).", "r²SCAN single point with band energies, 2 runs (6 atoms, 144 k-points): 5 s (bands at 47 k-points) and 7 s (bands at 122 k-points) on 4 vCPUs (AMD EPYC).", "Together these used 2.9 vCPU-minutes."]}}